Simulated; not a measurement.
{"material": "amorphous SiO₂/largely crystalline HfO₂ with an oxide layer of 75% Ca and 25% Ra", "family": "dipole layers between amorphous silica and largely crystalline hafnia", "design": {"dopant": "Ca", "codopant": "Ra", "share": 25}, "added_cations_1e14_per_cm2": {"Ca": 5.44, "Ra": 1.81}, "method": "Learned potentials made this structure. NEP89 quenched the two films, and PET-MAD relaxed them, and then, with every mass set to 25 u, melted the middle of the stack at 5000 K, held it at 3200 K for 4.5 ps, cooled it to 1400 K in 9 ps and then to 100 K, and relaxed it. r²SCAN at 500 eV (PAW, Γ point, dipole correction) then relaxed it for up to 12 steps, towards 0.12 eV/Å. Atoms tagged 0 stayed where the potentials put them, and those tagged 2 moved as one body. The undoped stacks' and crystalline oxides' values were calculated beforehand in the DFT code, with the same PAW files. A threshold shift is the vacuum step of a blank, which is the same stack with a layer of HfO₂, less this stack's.", "check_against_measurements": "This method missed its check: for six elements, differences between mean shifts were 0.32 V off, where 0.25 was allowed and predicting no change gives 0.44. That supports a large change's direction, and not its size. The other quantities are unchecked. No measured shift was compared for Ca. No measured shift was compared for Ra.", "limits": "There is no silicon channel, gate metal or fixed charge, and the layer was put at the interface by hand. The potentials have no explicit long-range electrostatics. PET-MAD's energies favour large dipoles more than r²SCAN's do, so it probably exaggerates differences between layers. The slab's free faces can set its gap. The melt's height is fixed by an assumed volume for each oxide, which the added thickness mostly repeats.", "note": "This is one small glass. Its step scatters from glass to glass by 0.6 to 1.2 V, depending on the layer, so only the mean of many is a prediction. A state's shares are as the DFT code divides it among the atoms, and another division would give other shares.", "zero_of_the_shifts": "The blank only adds HfO₂ to HfO₂, which should shift nothing, yet its vacuum step lies 0.26 ± 0.05 V from that of the stack with no layer, for an unknown cause. So the zero of these shifts is unsure by about that much, and those from the blank were mostly more negative than the measured ones.", "threshold_shift_of_all_cells_V": {"mean": -1.107, "standard_error": 0.083, "cells": 127, "mean_from_the_stack_with_no_layer": -0.846}, "r2SCAN": {"vacuum_step_hafnia_less_silica_eV": 0.004, "slab_gap_eV": 3.314, "highest_filled_state_shares": {"O": 0.95, "Si": 0.03, "Hf": 0.01, "Ra": 0.0, "Ca": 0.01}, "lowest_empty_state_shares": {"O": 0.61, "Si": 0.36, "Hf": 0.0, "Ra": 0.02, "Ca": 0.01}, "threshold_shift_V": -1.612, "largest_force_left_eV_per_angstrom": 0.093, "dopants": {"Ca": {"effective_coordination_number": 4.57, "oxygen_bond_angstrom": 2.318, "share_of_its_oxygens_on_Si": 0.62, "share_of_its_oxygens_on_Hf": 0.48}, "Ra": {"effective_coordination_number": 4.68, "oxygen_bond_angstrom": 2.816, "share_of_its_oxygens_on_Si": 0.64, "share_of_its_oxygens_on_Hf": 0.36}}, "Si_O_Si_bridges": 41, "oxygens_on_one_Si": 13, "O_O_bonds": 0}, "structure_from_the_learned_potentials": {"cell_angstrom": [10.5, 10.5, 29.0], "elements": "O O O Si O Si O Si O O O Si Si O Si O Si O O Si O O O Si Si O O O Si Si O Si O Si O Si O Si O Si O O Si O Si O O O O Si O O O O O O O O O O Si O Si O Si O O O O O Si O Hf Hf O Hf O O O O O O Hf O Hf Hf O Hf O Hf O O O O O Hf Hf Hf O O Hf O Hf O O O O Hf Hf O O O Hf O O O Hf O O Hf O O O Hf O O O O O O Hf O Hf O O O Hf O O Hf O O Hf O O Ra O Ca O Ca Ca Ca O O O Ca O Ca O Ra", "tags": "1110100110100011111010010000001110010101011001001011010100111100100011102221121221221211112211121112121211212121221211222122212121112122121212211111111111111111", "positions_angstrom": [[2.339, 5.969, 9.885], [10.002, 4.179, 16.232], [4.414, 0.134, 9.787], [3.048, 6.274, 8.5], [5.932, 6.141, 10.074], [3.704, 4.766, 6.035], [3.866, 1.414, 7.546], [3.631, 7.443, 12.816], [9.007, 3.411, 11.771], [5.513, 8.206, 5.42], [6.06, 4.016, 11.648], [8.765, 9.824, 6.353], [5.03, 0.634, 8.362], [2.208, 0.648, 5.596], [1.447, 1.987, 15.524], [3.931, 8.394, 11.494], [5.668, 7.369, 9.054], [5.617, 10.299, 12.121], [8.423, 1.58, 9.927], [8.962, 6.721, 6.544], [2.806, 6.089, 12.327], [8.94, 5.704, 7.824], [10.147, 10.12, 5.509], [1.858, 5.329, 11.263], [7.987, 1.631, 8.34], [7.657, 6.452, 5.574], [0.04, 3.918, 8.981], [5.44, 9.821, 7.471], [5.764, 9.775, 5.864], [8.961, 4.293, 8.62], [2.784, 8.284, 13.921], [5.029, 9.492, 10.913], [1.509, 1.726, 8.808], [3.611, 1.467, 5.945], [2.461, 5.691, 5.432], [5.475, 6.578, 15.153], [8.666, 0.412, 7.543], [9.363, 4.921, 12.236], [1.766, 6.825, 7.679], [1.399, 0.123, 8.967], [6.324, 6.992, 7.618], [7.842, 4.405, 9.722], [0.162, 4.16, 14.73], [6.371, 1.542, 8.412], [6.106, 6.777, 6.012], [0.29, 1.854, 10.952], [8.414, 3.063, 7.69], [5.112, 5.533, 5.609], [1.391, 9.879, 10.301], [1.471, 6.856, 6.07], [8.75, 0.901, 12.503], [2.631, 1.068, 14.88], [4.819, 0.511, 5.268], [0.435, 2.58, 14.3], [8.879, 8.308, 6.949], [4.91, 5.056, 15.387], [3.632, 4.993, 7.656], [3.628, 3.132, 5.623], [0.416, 1.03, 16.356], [2.049, 3.305, 16.231], [9.215, 1.86, 11.345], [7.072, 6.522, 15.034], [1.202, 9.896, 6.015], [1.726, 8.403, 5.535], [6.881, 5.082, 10.819], [1.096, 9.805, 7.619], [4.09, 7.516, 8.699], [7.354, 10.024, 5.536], [0.252, 5.488, 11.623], [1.992, 3.716, 10.842], [0.975, 2.891, 9.88], [10.402, 6.494, 5.802], [4.092, 9.431, 23.298], [9.349, 9.426, 23.31], [5.239, 0.678, 23.732], [3.114, 9.425, 19.62], [1.705, 4.308, 20.007], [0.312, 2.426, 21.913], [1.353, 2.384, 18.453], [5.564, 5.93, 21.912], [5.235, 4.181, 23.727], [4.896, 7.675, 16.192], [4.088, 5.927, 23.297], [8.095, 2.426, 21.727], [5.63, 0.697, 18.268], [1.43, 0.678, 22.195], [7.075, 5.934, 18.035], [0.46, 7.733, 18.217], [9.476, 3.919, 19.3], [8.397, 5.96, 19.565], [0.315, 9.428, 21.914], [8.09, 5.93, 21.726], [1.673, 0.515, 20.085], [6.97, 4.208, 20.083], [4.43, 2.644, 17.972], [1.425, 7.677, 22.191], [5.665, 4.243, 18.501], [3.033, 2.498, 19.605], [9.831, 6.004, 18.114], [2.799, 0.683, 23.67], [0.557, 0.476, 18.316], [10.492, 7.672, 23.725], [3.092, 5.942, 19.615], [5.234, 7.678, 23.728], [4.254, 4.173, 19.962], [6.919, 0.673, 20.054], [8.053, 0.678, 23.688], [5.639, 7.697, 18.326], [4.089, 2.427, 23.299], [4.261, 7.696, 19.838], [2.838, 5.924, 21.708], [7.013, 2.466, 18.018], [1.426, 4.176, 22.192], [2.844, 9.439, 21.71], [4.481, 9.438, 18.065], [5.57, 9.431, 21.918], [8.199, 2.423, 19.654], [6.944, 7.672, 20.008], [2.795, 4.179, 23.666], [9.347, 2.424, 23.309], [0.31, 5.925, 21.909], [0.455, 7.56, 16.236], [8.049, 7.679, 23.683], [6.68, 4.179, 22.209], [10.492, 4.175, 23.727], [4.155, 0.771, 19.72], [2.842, 2.426, 21.709], [9.417, 0.85, 19.47], [2.796, 7.68, 23.66], [9.744, 9.398, 18.007], [8.318, 9.421, 19.541], [6.355, 2.525, 14.232], [9.344, 5.924, 23.308], [6.981, 9.447, 18.04], [8.049, 4.177, 23.683], [8.099, 9.436, 21.727], [0.611, 4.271, 18.038], [10.496, 0.675, 23.73], [1.729, 7.666, 19.99], [6.684, 0.679, 22.212], [5.442, 0.713, 16.281], [5.569, 2.428, 21.919], [6.679, 7.679, 22.21], [1.882, 5.898, 17.931], [4.975, 6.922, 13.573], [1.188, 10.193, 12.911], [9.303, 4.761, 13.867], [3.838, 9.697, 15.834], [6.077, 8.679, 9.921], [6.672, 4.628, 13.768], [9.022, 6.354, 16.001], [4.379, 2.738, 15.576], [8.016, 5.777, 11.857], [1.273, 5.184, 14.349], [9.449, 7.716, 19.814], [6.36, 1.809, 12.156], [4.561, 5.888, 18.156], [2.36, 6.457, 15.661], [1.873, 9.422, 17.984], [7.956, 1.095, 15.433]]}, "structure_after_r2SCAN": {"cell_angstrom": [10.5, 10.5, 29.0], "elements": "O O O Si O Si O Si O O O Si Si O Si O Si O O Si O O O Si Si O O O Si Si O Si O Si O Si O Si O Si O O Si O Si O O O O Si O O O O O O O O O O Si O Si O Si O O O O O Si O Hf Hf O Hf O O O O O O Hf O Hf Hf O Hf O Hf O O O O O Hf Hf Hf O O Hf O Hf O O O O Hf Hf O O O Hf O O O Hf O O Hf O O O Hf O O O O O O Hf O Hf O O O Hf O O Hf O O Hf O O Ra O Ca O Ca Ca Ca O O O Ca O Ca O Ra", "tags": "1110100110100011111010010000001110010101011001001011010100111100100011102221121221221211112211121112121211212121221211222122212121112122121212211111111111111111", "positions_angstrom": [[2.342, 5.935, 9.868], [9.975, 4.278, 16.183], [4.415, 0.119, 9.771], [3.048, 6.274, 8.5], [5.908, 6.126, 10.066], [3.704, 4.766, 6.035], [3.866, 1.414, 7.546], [3.604, 7.478, 12.795], [9.071, 3.476, 11.703], [5.513, 8.206, 5.42], [6.104, 4.033, 11.683], [8.765, 9.824, 6.353], [5.03, 0.634, 8.362], [2.208, 0.648, 5.596], [1.336, 2.012, 15.474], [3.915, 8.407, 11.466], [5.665, 7.361, 9.06], [5.62, 10.298, 12.094], [8.44, 1.601, 9.91], [8.962, 6.721, 6.544], [2.822, 6.106, 12.295], [8.94, 5.704, 7.824], [10.147, 10.12, 5.509], [1.85, 5.344, 11.266], [7.987, 1.631, 8.34], [7.657, 6.452, 5.574], [0.04, 3.918, 8.981], [5.44, 9.821, 7.471], [5.764, 9.775, 5.864], [8.961, 4.293, 8.62], [2.733, 8.285, 13.893], [5.029, 9.484, 10.899], [1.511, 1.72, 8.837], [3.611, 1.467, 5.945], [2.461, 5.691, 5.432], [5.46, 6.621, 15.1], [8.666, 0.412, 7.543], [9.372, 4.986, 12.198], [1.766, 6.825, 7.679], [1.388, 0.112, 8.983], [6.324, 6.992, 7.618], [7.817, 4.412, 9.695], [0.128, 4.201, 14.682], [6.371, 1.542, 8.412], [6.106, 6.777, 6.012], [0.278, 1.822, 10.963], [8.414, 3.063, 7.69], [5.112, 5.533, 5.609], [1.388, 9.841, 10.298], [1.471, 6.856, 6.07], [8.669, 0.977, 12.496], [2.498, 1.056, 14.858], [4.819, 0.511, 5.268], [0.339, 2.617, 14.25], [8.879, 8.308, 6.949], [4.921, 5.095, 15.362], [3.632, 4.993, 7.656], [3.628, 3.132, 5.623], [0.27, 1.099, 16.318], [1.956, 3.334, 16.158], [9.199, 1.902, 11.342], [7.055, 6.587, 14.962], [1.202, 9.896, 6.015], [1.726, 8.403, 5.535], [6.886, 5.095, 10.817], [1.096, 9.805, 7.619], [4.09, 7.516, 8.699], [7.354, 10.024, 5.536], [0.246, 5.588, 11.577], [1.952, 3.722, 10.876], [0.954, 2.881, 9.906], [10.402, 6.494, 5.802], [4.008, 9.487, 23.249], [9.265, 9.482, 23.261], [5.155, 0.734, 23.683], [3.027, 9.472, 19.577], [1.624, 4.362, 19.957], [0.229, 2.482, 21.865], [1.3, 2.426, 18.402], [5.481, 5.986, 21.864], [5.151, 4.236, 23.678], [4.882, 7.717, 16.145], [4.004, 5.983, 23.248], [8.011, 2.482, 21.678], [5.533, 0.752, 18.223], [1.346, 0.734, 22.147], [7.025, 5.993, 17.972], [0.384, 7.788, 18.177], [9.396, 3.945, 19.243], [8.315, 6.012, 19.526], [0.232, 9.484, 21.866], [8.006, 5.985, 21.678], [1.581, 0.556, 20.036], [6.885, 4.265, 20.023], [4.349, 2.697, 17.926], [1.341, 7.732, 22.143], [5.582, 4.296, 18.439], [2.963, 2.552, 19.56], [9.78, 6.044, 18.115], [2.715, 0.738, 23.622], [0.474, 0.529, 18.269], [10.408, 7.728, 23.676], [3.021, 5.998, 19.57], [5.151, 7.734, 23.68], [4.178, 4.228, 19.907], [6.829, 0.725, 20.004], [7.969, 0.734, 23.64], [5.564, 7.752, 18.291], [4.006, 2.483, 23.251], [4.182, 7.744, 19.808], [2.754, 5.98, 21.66], [6.934, 2.504, 17.955], [1.342, 4.232, 22.144], [2.76, 9.495, 21.661], [4.405, 9.471, 18.041], [5.486, 9.487, 21.87], [8.104, 2.477, 19.603], [6.866, 7.729, 19.952], [2.712, 4.235, 23.617], [9.263, 2.479, 23.261], [0.226, 5.981, 21.861], [0.381, 7.562, 16.202], [7.966, 7.734, 23.634], [6.596, 4.234, 22.16], [10.408, 4.231, 23.679], [4.067, 0.822, 19.672], [2.759, 2.482, 21.66], [9.325, 0.91, 19.402], [2.712, 7.736, 23.612], [9.67, 9.444, 17.963], [8.236, 9.484, 19.488], [6.286, 2.527, 14.243], [9.26, 5.98, 23.26], [6.914, 9.512, 17.972], [7.965, 4.233, 23.634], [8.015, 9.492, 21.678], [0.547, 4.318, 18.013], [10.412, 0.731, 23.681], [1.648, 7.721, 19.935], [6.601, 0.735, 22.164], [5.287, 0.728, 16.249], [5.485, 2.484, 21.87], [6.596, 7.735, 22.161], [1.828, 5.934, 17.88], [4.956, 6.968, 13.533], [1.028, 10.17, 12.924], [9.276, 4.829, 13.822], [3.696, 9.709, 15.828], [6.087, 8.673, 9.908], [6.714, 4.594, 13.821], [8.938, 6.37, 16.03], [4.328, 2.722, 15.518], [8.033, 5.836, 11.79], [1.255, 5.188, 14.234], [9.364, 7.776, 19.767], [6.336, 1.812, 12.2], [4.492, 5.951, 18.112], [2.298, 6.442, 15.612], [1.802, 9.485, 17.918], [7.872, 0.943, 15.456]]}, "run_times": ["melt and quench of 2 cells with the learned potential PET-MAD, 64 runs (160 atoms): 3,443 to 6,582 s each on 4 vCPUs (AMD EPYC, Intel Xeon).", "r²SCAN relaxation, 127 runs (160 atoms): 231 to 2,718 s each on 16 vCPUs (AMD EPYC, Intel Xeon).", "HSE06 single point, 4 runs (160 atoms): 812 to 946 s each on 16 vCPUs (Intel Xeon)."]}